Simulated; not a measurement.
{"material": "amorphous SiO₂/largely crystalline HfO₂ with an oxide layer of Mo, at 10.9×10¹⁴ cations/cm²", "family": "thinner and thicker dipole layers between amorphous silica and largely crystalline hafnia", "design": {"dopant": "Mo", "codopant": null, "share": 50, "cations": 12}, "added_cations_1e14_per_cm2": {"Mo": 10.88}, "method": "Learned potentials made this structure. NEP89 quenched the two films, and PET-MAD relaxed them, and then, with every mass set to 25 u, melted the middle of the stack at 5000 K, held it at 3200 K for 4.5 ps, cooled it to 1400 K in 9 ps and then to 100 K, and relaxed it. r²SCAN at 500 eV (PAW, Γ point, dipole correction) then relaxed it for up to 12 steps, towards 0.12 eV/Å. Atoms tagged 0 stayed where the potentials put them, and those tagged 2 moved as one body. The undoped stacks' and crystalline oxides' values were calculated beforehand in the DFT code, with the same PAW files. A threshold shift is the vacuum step of a blank, which is the same stack with a layer of HfO₂, less this stack's. The blank's layer has as many cations as this one. What HSE06 adds to the blank is taken from a blank with eight. No cell was tested for whether bonds still join the silica to the hafnia.", "check_against_measurements": "At this dose the method failed its check. With La, Al and Y, mean shifts from the blank were 0.37 V off, where predicting no shift gives 0.29, though the three came out in the measured order. From the stack with no layer, which wasn't the check's zero, they were 0.20 V off. The measured values were interpolated or scaled from other doses, and the other elements and quantities are unchecked at this one. No measured shift was compared for Mo.", "limits": "There is no silicon channel, gate metal or fixed charge, and the layer was put at the interface by hand. The potentials have no explicit long-range electrostatics. PET-MAD's energies favour large dipoles more than r²SCAN's do, so it probably exaggerates differences between layers. The slab's free faces can set its gap. The melt's height is fixed by an assumed volume for each oxide, which the added thickness mostly repeats.", "note": "This is one small glass. Its step scatters from glass to glass by 0.6 to 1.2 V, depending on the layer, so only the mean of many is a prediction. A state's shares are as the DFT code divides it among the atoms, and another division would give other shares.", "zero_of_the_shifts": "The blank only adds HfO₂ to HfO₂, which should shift nothing, yet its vacuum step lies 0.41 ± 0.05 V from that of the stack with no layer, for an unknown cause. So the zero of these shifts is unsure by about that much, and those from the blank were mostly more negative than the measured ones.", "threshold_shift_of_all_cells_V": {"mean": -0.455, "standard_error": 0.092, "cells": 126, "mean_from_the_stack_with_no_layer": -0.041}, "r2SCAN": {"vacuum_step_hafnia_less_silica_eV": -1.503, "slab_gap_eV": 2.131, "highest_filled_state_shares": {"O": 0.95, "Si": 0.0, "Hf": 0.04, "Mo": 0.01}, "lowest_empty_state_shares": {"O": 0.36, "Si": 0.0, "Hf": 0.04, "Mo": 0.6}, "threshold_shift_V": 0.492, "largest_force_left_eV_per_angstrom": 0.851, "dopants": {"Mo": {"effective_coordination_number": 3.98, "oxygen_bond_angstrom": 1.793, "share_of_its_oxygens_on_Si": 0.11, "share_of_its_oxygens_on_Hf": 0.42}}, "Si_O_Si_bridges": 45, "oxygens_on_one_Si": 6, "O_O_bonds": 0}, "structure_from_the_learned_potentials": {"cell_angstrom": [10.5, 10.5, 33.0], "elements": "O O Si O O O O O O Si Si O Si Si Si O O O Si O O O Si O O O Si Si O O Si O O O Si O Si O O Si O O O O O Si O Si O Si Si O O Si Si Si O O O O O Si O O O O Si Si O O O O Hf O O Hf Hf O O Hf O O O Hf O O O O O O O O O Hf O O O Hf Hf O O Hf O Hf O O Hf O Hf O Hf O O O Hf O Hf Hf O O O O O Hf Hf O Hf Hf Hf Hf O O O O O O Hf O O O O Hf O O O O Mo Mo O O O Mo Mo Mo O O Mo O O O O O Mo O O O O O Mo O O Mo O O O O Mo O O O O Mo O O O O O Mo O O O O", "tags": "011110111000001011111011111000010110111000100010011000110110111011010101211221211111222112112222112221111222212121111222221121121111112211222222111111111111111111111111111111111111111111111111", "positions_angstrom": [[4.499, 5.243, 8.089], [2.041, 2.548, 9.676], [5.197, 8.306, 13.605], [1.228, 8.76, 14.054], [1.826, 8.719, 11.483], [5.368, 9.921, 7.919], [6.554, 5.594, 12.518], [8.465, 0.354, 10.903], [1.308, 4.581, 10.907], [0.792, 3.009, 8.74], [7.914, 2.068, 6.466], [8.447, 5.785, 8.599], [2.76, 0.124, 5.725], [0.438, 2.083, 5.955], [9.021, 6.123, 10.099], [2.792, 8.955, 5.312], [9.074, 4.846, 11.104], [0.039, 6.734, 10.134], [1.422, 6.197, 10.843], [8.133, 7.024, 15.772], [0.736, 0.31, 10.632], [0.823, 3.657, 5.57], [2.089, 8.008, 12.911], [6.03, 0.931, 9.921], [4.169, 0.119, 19.314], [7.584, 2.803, 10.83], [2.823, 1.455, 13.064], [3.788, 9.513, 8.113], [1.086, 4.467, 8.021], [6.609, 2.054, 5.46], [2.963, 7.455, 6.143], [3.633, 8.124, 13.325], [4.731, 3.863, 5.835], [6.323, 1.116, 12.454], [4.14, 5.624, 9.636], [4.02, 1.155, 5.307], [2.533, 3.527, 10.88], [9.928, 10.292, 12.938], [5.406, 6.423, 10.254], [8.201, 5.135, 7.142], [9.337, 1.757, 5.712], [6.716, 5.608, 6.573], [9.929, 2.273, 11.88], [8.079, 3.522, 7.17], [2.84, 0.066, 7.344], [6.01, 0.874, 8.335], [3.932, 4.23, 10.46], [5.057, 2.26, 5.993], [9.622, 5.495, 6.372], [9.135, 3.267, 10.854], [7.112, 1.27, 11.062], [3.342, 8.028, 7.62], [1.396, 0.926, 5.265], [5.08, 5.308, 6.56], [2.228, 10.116, 10.81], [0.514, 10.213, 14.137], [7.493, 1.018, 7.656], [3.157, 0.418, 11.872], [2.478, 0.74, 16.476], [1.676, 6.366, 6.16], [2.762, 6.476, 9.925], [6.466, 6.814, 11.412], [9.841, 3.019, 9.421], [4.261, 6.503, 5.762], [3.24, 9.756, 9.618], [1.606, 6.535, 12.445], [0.707, 5.04, 6.509], [9.928, 0.651, 11.57], [0.707, 1.94, 7.537], [2.638, 2.868, 12.327], [5.08, 1.998, 7.606], [5.995, 8.146, 12.199], [9.146, 4.687, 26.196], [7.714, 5.021, 21.962], [0.586, 6.88, 17.983], [3.895, 2.1, 27.301], [7.395, 2.101, 27.303], [2.348, 7.549, 23.651], [5.644, 6.05, 27.676], [7.345, 6.442, 20.188], [2.085, 10.237, 24.055], [5.813, 5.027, 23.936], [9.133, 10.136, 24.013], [9.256, 3.619, 22.503], [0.391, 8.824, 25.92], [9.147, 3.245, 27.725], [3.894, 8.823, 25.917], [0.503, 8.088, 22.145], [9.54, 2.342, 19.664], [3.899, 6.101, 25.718], [8.284, 9.164, 17.123], [3.394, 6.047, 18.32], [7.389, 8.822, 25.918], [9.139, 9.936, 26.203], [7.393, 6.103, 25.718], [9.14, 0.801, 27.676], [2.068, 4.979, 24.09], [8.98, 8.818, 22.044], [5.642, 9.939, 26.206], [7.399, 3.573, 25.91], [2.144, 3.242, 27.719], [0.394, 0.925, 23.511], [9.268, 2.175, 23.914], [2.083, 3.757, 22.103], [9.044, 4.877, 24.119], [0.395, 6.104, 25.716], [5.647, 4.689, 26.195], [5.643, 0.804, 27.682], [0.391, 7.346, 27.306], [9.8, 0.167, 21.628], [3.893, 7.347, 27.306], [4.049, 2.393, 18.019], [9.139, 8.491, 27.73], [5.581, 2.043, 23.455], [5.949, 3.686, 22.127], [9.16, 7.414, 23.581], [3.868, 6.186, 20.281], [0.393, 2.1, 27.3], [2.142, 6.047, 27.672], [3.897, 3.571, 25.908], [2.143, 0.801, 27.673], [0.391, 0.852, 25.717], [4.08, 9.754, 22.377], [7.463, 1.029, 23.565], [7.389, 7.347, 27.307], [2.766, 3.402, 15.824], [0.548, 6.459, 23.561], [2.142, 9.934, 26.201], [7.508, 6.23, 23.672], [3.822, 5.948, 23.568], [5.7, 10.161, 24.137], [10.296, 10.362, 18.816], [1.681, 10.28, 21.531], [5.551, 1.456, 16.009], [3.9, 0.852, 25.719], [2.142, 8.49, 27.729], [3.704, 1.112, 23.548], [7.096, 9.922, 22.195], [7.39, 0.853, 25.72], [0.395, 3.572, 25.906], [5.64, 8.494, 27.735], [2.146, 4.686, 26.195], [9.143, 6.049, 27.674], [5.645, 3.247, 27.721], [7.612, 2.455, 22.078], [10.397, 10.351, 15.616], [9.367, 10.458, 17.166], [6.609, 6.904, 16.455], [8.763, 5.23, 19.48], [0.407, 2.391, 21.873], [6.884, 6.474, 18.165], [2.302, 8.717, 21.977], [0.152, 1.166, 20.126], [10.336, 5.214, 18.556], [5.58, 8.483, 16.977], [10.202, 4.217, 17.204], [5.659, 8.758, 22.838], [2.51, 6.836, 15.733], [6.978, 7.507, 22.084], [3.986, 1.554, 14.176], [5.291, 7.837, 19.739], [3.008, 8.754, 17.703], [6.188, 1.008, 14.352], [2.606, 5.786, 21.754], [5.568, 9.743, 14.261], [0.964, 4.524, 19.64], [6.296, 3.207, 14.089], [8.483, 1.384, 17.237], [3.878, 2.212, 19.825], [3.312, 1.744, 21.57], [6.05, 5.175, 15.959], [5.773, 4.89, 14.074], [1.719, 1.716, 19.538], [5.773, 7.652, 24.225], [4.422, 7.392, 22.136], [4.015, 4.03, 22.716], [2.349, 7.19, 17.374], [7.806, 0.799, 14.701], [5.668, 7.112, 14.599], [5.594, 5.288, 20.685], [5.52, 2.512, 20.386], [5.229, 9.314, 18.665], [2.638, 8.049, 20.398], [1.498, 0.962, 13.838], [4.137, 4.842, 13.776], [2.071, 2.286, 23.719], [7.918, 7.108, 10.764], [3.59, 1.967, 16.164], [0.286, 4.953, 22.243], [8.692, 7.896, 20.35], [3.289, 3.895, 20.16], [6.707, 10.023, 18.99]]}, "structure_after_r2SCAN": {"cell_angstrom": [10.5, 10.5, 33.0], "elements": "O O Si O O O O O O Si Si O Si Si Si O O O Si O O O Si O O O Si Si O O Si O O O Si O Si O O Si O O O O O Si O Si O Si Si O O Si Si Si O O O O O Si O O O O Si Si O O O O Hf O O Hf Hf O O Hf O O O Hf O O O O O O O O O Hf O O O Hf Hf O O Hf O Hf O O Hf O Hf O Hf O O O Hf O Hf Hf O O O O O Hf Hf O Hf Hf Hf Hf O O O O O O Hf O O O O Hf O O O O Mo Mo O O O Mo Mo Mo O O Mo O O O O O Mo O O O O O Mo O O Mo O O O O Mo O O O O Mo O O O O O Mo O O O O", "tags": "011110111000001011111011111000010110111000100010011000110110111011010101211221211111222112112222112221111222212121111222221121121111112211222222111111111111111111111111111111111111111111111111", "positions_angstrom": [[4.499, 5.243, 8.089], [2.037, 2.566, 9.695], [5.35, 8.166, 13.74], [1.349, 8.717, 14.149], [2.056, 8.766, 11.63], [5.368, 9.921, 7.919], [6.548, 5.515, 12.436], [8.534, 0.318, 10.923], [1.318, 4.585, 10.956], [0.792, 3.009, 8.74], [7.914, 2.068, 6.466], [8.447, 5.785, 8.599], [2.76, 0.124, 5.725], [0.438, 2.083, 5.955], [9.036, 6.107, 10.098], [2.792, 8.955, 5.312], [9.092, 4.822, 11.096], [0.05, 6.737, 10.187], [1.442, 6.196, 10.878], [8.528, 6.299, 15.456], [0.829, 0.273, 10.676], [0.823, 3.657, 5.57], [2.241, 7.97, 13.015], [6.08, 0.913, 9.919], [4.874, -0.969, 19.46], [7.626, 2.759, 10.893], [2.932, 1.473, 13.074], [3.788, 9.513, 8.113], [1.086, 4.467, 8.021], [6.609, 2.054, 5.46], [2.963, 7.455, 6.143], [3.763, 7.956, 13.546], [4.731, 3.863, 5.835], [6.342, 1.012, 12.43], [4.14, 5.631, 9.632], [4.02, 1.155, 5.307], [2.545, 3.533, 10.902], [10.042, 10.22, 12.936], [5.396, 6.454, 10.24], [8.201, 5.135, 7.142], [9.337, 1.757, 5.712], [6.716, 5.608, 6.573], [9.986, 2.239, 11.894], [8.079, 3.522, 7.17], [2.84, 0.066, 7.344], [6.01, 0.874, 8.335], [3.938, 4.244, 10.471], [5.057, 2.26, 5.993], [9.622, 5.495, 6.372], [9.173, 3.237, 10.88], [7.168, 1.218, 11.058], [3.342, 8.028, 7.62], [1.396, 0.926, 5.265], [5.08, 5.308, 6.56], [2.344, 10.135, 10.861], [0.628, 10.173, 14.138], [7.493, 1.018, 7.656], [3.308, 0.496, 11.845], [2.655, 0.361, 16.27], [1.676, 6.366, 6.16], [2.756, 6.472, 9.926], [6.473, 6.792, 11.395], [9.849, 2.992, 9.434], [4.261, 6.503, 5.762], [3.276, 9.746, 9.623], [1.681, 6.55, 12.467], [0.707, 5.04, 6.509], [10.006, 0.615, 11.59], [0.707, 1.94, 7.537], [2.673, 2.887, 12.36], [5.08, 1.998, 7.606], [6.032, 8.08, 12.266], [9.916, 3.494, 26.258], [8.41, 3.846, 21.954], [0.814, 5.278, 17.536], [4.665, 0.907, 27.363], [8.165, 0.908, 27.365], [3.047, 6.39, 23.793], [6.414, 4.856, 27.738], [7.954, 5.403, 20.106], [2.876, 8.977, 24.15], [6.547, 3.873, 23.996], [9.953, 8.968, 24.005], [9.96, 2.403, 22.438], [1.161, 7.631, 25.982], [9.917, 2.052, 27.787], [4.664, 7.63, 25.979], [1.187, 6.905, 22.238], [10.047, 1.582, 20.136], [4.669, 4.908, 25.78], [8.586, 8.517, 16.718], [3.794, 5.372, 18.544], [8.159, 7.629, 25.98], [9.909, 8.743, 26.265], [8.163, 4.91, 25.78], [9.91, -0.392, 27.738], [2.798, 3.779, 24.151], [9.665, 7.6, 22.093], [6.412, 8.746, 26.268], [8.169, 2.38, 25.972], [2.914, 2.049, 27.781], [1.174, -0.199, 23.633], [9.971, 0.996, 23.915], [2.802, 2.579, 22.275], [9.796, 3.675, 24.141], [1.165, 4.91, 25.778], [6.417, 3.496, 26.256], [6.413, -0.389, 27.744], [1.161, 6.153, 27.368], [10.342, -1.013, 21.409], [4.663, 6.154, 27.368], [4.398, 1.262, 18.104], [9.909, 7.298, 27.792], [6.293, 0.921, 23.486], [6.655, 2.562, 22.059], [9.888, 6.221, 23.666], [4.509, 5.244, 20.41], [1.163, 0.907, 27.362], [2.912, 4.854, 27.734], [4.667, 2.378, 25.97], [2.913, -0.392, 27.735], [1.161, -0.341, 25.779], [4.83, 8.577, 22.471], [8.18, -0.127, 23.62], [8.159, 6.154, 27.369], [3.046, 3.108, 16.464], [1.254, 5.242, 23.606], [2.912, 8.741, 26.263], [8.267, 5.007, 23.705], [4.574, 4.761, 23.648], [6.419, 9.034, 24.205], [10.449, 9.792, 18.643], [2.184, 9.252, 21.904], [5.788, 1.436, 15.962], [4.67, -0.341, 25.781], [2.912, 7.297, 27.791], [4.537, -0.096, 23.616], [7.828, 8.751, 22.294], [8.16, -0.34, 25.782], [1.165, 2.379, 25.968], [6.41, 7.301, 27.797], [2.916, 3.493, 26.256], [9.913, 4.856, 27.736], [6.415, 2.054, 27.783], [8.26, 1.274, 22.13], [10.434, 10.413, 15.579], [9.411, 9.974, 17.079], [7.159, 6.447, 16.408], [9.055, 4.022, 19.194], [1.163, 1.189, 22.012], [7.661, 5.991, 18.049], [2.892, 7.699, 22.317], [0.543, 0.173, 20.156], [10.689, 3.732, 18.395], [5.988, 7.932, 17.23], [10.594, 2.412, 17.338], [6.4, 7.566, 22.918], [3.06, 6.101, 15.788], [7.776, 6.356, 22.146], [4.089, 1.57, 14.206], [6.117, 6.816, 19.985], [2.41, 7.752, 17.816], [6.337, 0.912, 14.311], [3.295, 4.666, 21.861], [5.679, 9.648, 14.346], [1.371, 3.426, 19.56], [6.502, 3.129, 14.008], [8.221, 0.635, 17.361], [4.397, 1.133, 19.915], [3.983, 0.59, 21.666], [6.24, 4.932, 15.995], [5.925, 4.789, 14.04], [2.21, 0.488, 19.676], [6.605, 6.537, 24.335], [5.277, 6.127, 22.303], [4.762, 2.906, 22.732], [2.528, 6.125, 17.399], [7.967, 0.712, 14.576], [5.97, 6.975, 14.664], [6.231, 4.2, 20.623], [6.083, 1.476, 20.344], [6.106, 8.374, 18.986], [3.465, 7.136, 20.763], [1.613, 0.91, 13.809], [4.283, 4.668, 13.84], [2.868, 1.074, 23.872], [7.928, 7.09, 10.761], [3.801, 1.601, 16.252], [1.012, 3.749, 22.28], [9.481, 6.643, 20.398], [3.734, 2.756, 20.241], [7.594, 9.108, 19.29]]}, "run_times": ["melt and quench of 2 cells with the learned potential PET-MAD, 64 runs (192 atoms): 2,609 to 7,186 s each on 4 vCPUs (AMD EPYC, Intel Xeon).", "r²SCAN relaxation, 127 runs (192 atoms): 134 to 1,825 s each on 16 vCPUs (AMD EPYC, Intel Xeon).", "HSE06 single point, 4 runs (192 atoms): 673 to 874 s each on 16 vCPUs (AMD EPYC)."]}